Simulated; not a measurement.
{"formula": "ScAg2Al", "space_group": "Fm-3m", "property": "dilute substitutional solute", "of": {"solute": "Mn"}, "method": {"name": "r²SCAN supercell, relaxed in a fixed cell and corrected for its strain", "program": "dft", "known_error": "In pure non-magnetic metals, plain r²SCAN missed 22 measured heats of solution by 0.13 eV on average and up to 0.5, 32 changes of volume by 0.6 Å³ and up to 3.8, with transition metals' the worst, and 18 bindings with a vacancy by 0.07 eV and up to 0.2, and all three heats at saturation were 0.3 to 0.7 eV too high; no compound was checked."}, "notes": ["One atom of Mn took the place of one of Ag or Sc or Al in a supercell of 48 atoms that repeats every 9.3 Å, and the atoms were relaxed in the fixed cell. Each of three unlike sites was calculated."], "values": {"replaces": "Ag", "heat_of_solution_from_its_element_eV": 0.32, "chemical_potential_of_the_replaced_atom_for_that_heat_from_its_element_eV": -0.07, "heat_of_solution_at_saturation_eV": 0.54, "change_of_volume_Å3_per_solute_atom": -1.3, "solute_moment_μB": 4.0}, "structure": {"cell": {"a": 6.559}, "sites": [["Sc", "4a", 0, 0, 0], ["Ag", "8c", 0.25, 0.25, 0.25], ["Al", "4b", 0.5, 0.5, 0.5]], "relaxed_in": "r²SCAN", "starting_structure": "a measured one from the Crystallography Open Database"}, "ground_state": {"method": "r²SCAN", "program": "dft", "energy_above_hull_meV_per_atom": 0, "magnetic_order": "none"}, "notes_on_the_results": {"notes": ["Its heat of solution on Ag is 0.32 eV, counted from antiferromagnetic δ-Mn (space group Im-3m, lower in r²SCAN than its usual form). That is for the growth of the host that favours the solute most, with a chemical potential, counted from the element at 0 K, of −0.07 eV for Ag, in equilibrium with solid ScAg₂ from the Materials Project and solid Sc₂AgAl₃ from our own calculations. The heat would be 0.48 eV on Sc and 0.51 eV on Al, in the growth that favours each. So those differences needn't be site preferences. The Mn prefers the site of Ag to that of Al by 0.19 eV where the host is grown poorest in Ag, the site of Ag to that of Sc by 0.10 eV where it is poorest in Sc, and the site of Ag to that of Al by 0.15 eV where it is poorest in Al. At saturation the heat on Ag is 0.54 eV, with chemical potentials, counted from the elements at 0 K, of −0.22 eV for Mn and −0.06 eV for Ag, in equilibrium with solid MnAl from the Materials Project, solid ScAg₂ from the Materials Project and solid Sc₂MnAl₃ from Alexandria. That heat depends on how stable solid Sc₂MnAl₃ really is, for which only a predicted structure was used. The higher the heat at saturation, the less dissolves.", "With the Mn on Ag, relaxing moves the nearest atoms: 4 Sc by 0.02 Å outwards; 4 Al by 0.02 Å inwards; 6 Ag by 0.05 Å inwards. The Mn stays on the site, and as nearest neighbours has 4 Al at 2.82 Å, 4 Sc at 2.86 Å and 6 Ag at 3.23 Å. By the cell's stress and the host's bulk modulus, each atom of Mn would shrink the crystal by 1.3 Å³, or 7% of a mean atom's volume. The Mn has a moment of 4.00 μB. A real solute's may fluctuate or be screened, which this calculation can't show, and its size and heat depend on it. The cell has a net moment of 4.35 μB, along the solute's.", "On Sc the Mn would change the volume by −4.6 Å³, has a moment of 4.15 μB, and has 8 Ag at 2.76 Å and 6 Al at 3.31 Å. On Al it would change the volume by +2.4 Å³, has a moment of 4.33 μB, and has 8 Ag at 2.86 Å and 6 Sc at 3.28 Å.", "No site between the atoms was calculated. Each cell was relaxed again after the Mn had been pushed 0.3 Å off its place, so that no symmetry could hold it. That gained no more than 0.02 eV. A lower form may still have been missed. Zero-point motion and the entropy of vibrations are left out."]}, "run_times": {"this_property": ["Choice of a supercell: 2 s on 16 vCPUs (Intel Xeon).", "r²SCAN single point (4 atoms, 2,304 k-points): 54 s on 4 vCPUs (Intel Xeon 6975P-C).", "r²SCAN single point, 8 runs: from 18 s (4 atoms, 2,304 k-points) to 2.8 min (48 atoms, 192 k-points, spin-polarised) on 16 vCPUs, summing to 9.7 min.", "r²SCAN relaxation in a fixed cell, 12 runs (48 atoms, 18 k-points): from 18 s (3 steps) to 2.3 min (spin-polarised, 6 steps) on 16 vCPUs, summing to 11 min.", "Together these used 5.5 vCPU-hours.", "Its runs, timed or not, include those on the perfect crystal, but not any shared ones behind its elements' energies and its competing phases."]}}